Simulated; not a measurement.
{"formula": "La3Ru2Ga2", "space_group": "P2_1/m", "property": "Mössbauer parameters", "of": {"nucleus": "99Ru"}, "method": {"name": "r²SCAN", "program": "dft", "known_error": "In our tests its isomer shifts missed 11 measured ones by 0.06 mm/s on average, of a range of 1.9."}, "notes": ["The parameters are for atoms at rest. Velocities are for the γ ray of 89.4 keV. The coupling is eQVzz, for the excited level's tabulated quadrupole moment Q of +231 mb (Stone, IAEA, INDC(NDS)-0833, 2021). A site's number counts its element's sites in the structure's order.", "The isomer shift is against Ru metal, from the density at the nucleus by a straight line that is fitted to the measured shifts of 11 sites. Four of those are complex ions, which we calculated in salts of our own choice. We haven't compared this nucleus's calculated couplings with measured ones."], "structure": {"cell": {"a": 5.869, "b": 13.53, "c": 12.55, "beta": 98.01}, "sites": [["La", "2e", 0.0502, 0.25, 0.0055], ["La", "2e", 0.1808, 0.25, 0.6878], ["La", "2e", 0.8152, 0.25, 0.3485], ["La", "4f", 0.2747, 0.5876, 0.2337], ["La", "4f", 0.3127, 0.0935, 0.4445], ["La", "4f", 0.4424, 0.594, 0.8948], ["Ru", "4f", 0.0709, 0.0834, 0.1865], ["Ru", "4f", 0.1512, 0.5872, 0.4817], ["Ru", "4f", 0.255, 0.0815, 0.8642], ["Ga", "2a", 0, 0, 0], ["Ga", "2e", 0.2722, 0.25, 0.2441], ["Ga", "2e", 0.5034, 0.25, 0.9072], ["Ga", "2e", 0.6642, 0.25, 0.5765], ["Ga", "4f", 0.1613, 0.0021, 0.6695]], "relaxed_in": "r²SCAN", "starting_structure": "a calculated one from the Materials Project"}, "values": {"sites": {"Ru1": {"isomer_shift_mm_per_s": -0.15, "quadrupole_coupling_mm_per_s": 1.2, "Vzz_1e21_V_per_m2": 15.5, "asymmetry": 0.38, "Vzz_axis": "at 87° to its shortest bond (to Ga)"}, "Ru2": {"isomer_shift_mm_per_s": -0.14, "quadrupole_coupling_mm_per_s": 1.18, "Vzz_1e21_V_per_m2": 15.3, "asymmetry": 0.3, "Vzz_axis": "at 81° to its shortest bond (to Ga)"}, "Ru3": {"isomer_shift_mm_per_s": -0.17, "quadrupole_coupling_mm_per_s": 1.17, "Vzz_1e21_V_per_m2": 15.1, "asymmetry": 0.51, "Vzz_axis": "at 19° to its shortest bond (to La)"}}, "mean_isomer_shift_mm_per_s": -0.15}, "ground_state": {"method": "r²SCAN", "program": "dft", "energy_above_hull_meV_per_atom": 42, "magnetic_order": "none"}, "notes_on_the_results": {"notes": ["By Löwdin's projections, Ru1's d orbitals hold 7.49 electrons, and dxy + dx²−y² − (dxz + dyz)/2 − dz² is −0.10, with z along the axis of Vzz; Ru2's d orbitals hold 7.49 electrons, and dxy + dx²−y² − (dxz + dyz)/2 − dz² is −0.10, with z along the axis of Vzz; Ru3's d orbitals hold 7.48 electrons, and dxy + dx²−y² − (dxz + dyz)/2 − dz² is −0.09, with z along the axis of Vzz. These counts move charge from anions to cations, so they compare only between sites with like neighbours, and to about 0.03 electron. A positive imbalance makes Vzz more positive, but uneven p orbitals, which aren't counted, often outweigh it."]}, "run_times": {"this_property": ["r²SCAN single point with electric field gradients, 2 runs (42 atoms): 78 s (63 k-points) and 2.1 min (108 k-points) on 16 vCPUs (AMD EPYC).", "r²SCAN single point (42 atoms, 108 k-points): 4.2 min on 16 vCPUs (AMD EPYC).", "Together these used 2.0 vCPU-hours."]}}